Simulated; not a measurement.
{"material": "amorphous SiO₂/largely crystalline HfO₂ with an oxide layer of 50% Dy and 50% Nb", "family": "dipole layers between amorphous silica and largely crystalline hafnia", "design": {"dopant": "Dy", "codopant": "Nb", "share": 50}, "added_cations_1e14_per_cm2": {"Dy": 3.63, "Nb": 3.63}, "method": "Learned potentials made this structure. NEP89 quenched the two films, and PET-MAD relaxed them, and then, with every mass set to 25 u, melted the middle of the stack at 5000 K, held it at 3200 K for 4.5 ps, cooled it to 1400 K in 9 ps and then to 100 K, and relaxed it. r²SCAN in our DFT code at 500 eV (PAW, Γ point, dipole correction) then relaxed it for up to 12 steps, towards 0.12 eV/Å. Atoms tagged 0 stayed where the potentials put them, and those tagged 2 moved as one body. The undoped stacks' and crystalline oxides' values were calculated beforehand in our DFT code, with the same PAW files. A threshold shift is the vacuum step of a blank, which is the same stack with a layer of HfO₂, less this stack's. The learned potential is poor for open 4f shells, so it melted Y in place of Dy, and only the DFT relaxation tells the two apart. There Dy is trivalent, with its 4f electrons held in the core, so their levels are left out of the gap.", "check_against_measurements": "This method missed its check: for six elements, differences between mean shifts were 0.32 V off, where 0.25 was allowed and predicting no change gives 0.44. That supports a large change's direction, and not its size. The other quantities are unchecked. Measured with Dy alone, in other stacks: about −0.25 V from a 1 nm cap, of which an unknown share reached the interface (Van Elshocht et al., Journal of Vacuum Science and Technology B 27, 209, 2009). No measured shift was compared for Nb.", "limits": "There is no silicon channel, gate metal or fixed charge, and the layer was put at the interface by hand. The potentials have no explicit long-range electrostatics. PET-MAD's energies favour large dipoles more than r²SCAN's do, so it probably exaggerates differences between layers. The slab's free faces can set its gap. The melt's height is fixed by an assumed volume for each oxide, which the added thickness mostly repeats.", "note": "This is one small glass. Its step scatters from glass to glass by 0.6 to 1.2 V, depending on the layer, so only the mean of many is a prediction. A state's shares are as our DFT code divides it among the atoms, and another division would give other shares.", "caution": "Some of these results are doubtful; see the notes after them.", "zero_of_the_shifts": "The blank only adds HfO₂ to HfO₂, which should shift nothing, yet its vacuum step lies 0.26 ± 0.05 V from that of the stack with no layer, for an unknown cause. So the zero of these shifts is unsure by about that much, and those from the blank were mostly more negative than the measured ones.", "threshold_shift_of_all_cells_V": {"mean": -0.308, "standard_error": 0.074, "cells": 126, "mean_from_the_stack_with_no_layer": -0.041}, "r2SCAN": {"vacuum_step_hafnia_less_silica_eV": -1.677, "slab_gap_eV": 2.709, "highest_filled_state_shares": {"O": 0.93, "Si": 0.07, "Hf": 0.0, "Nb": 0.0, "Dy": 0.0}, "lowest_empty_state_shares": {"O": 0.31, "Si": 0.0, "Hf": 0.03, "Nb": 0.65, "Dy": 0.0}, "threshold_shift_V": 0.157, "largest_force_left_eV_per_angstrom": 0.111, "dopants": {"Dy": {"effective_coordination_number": 6.02, "oxygen_bond_angstrom": 2.264, "share_of_its_oxygens_on_Si": 0.27, "share_of_its_oxygens_on_Hf": 0.68}, "Nb": {"effective_coordination_number": 4.85, "oxygen_bond_angstrom": 1.956, "share_of_its_oxygens_on_Si": 0.2, "share_of_its_oxygens_on_Hf": 0.65}}, "Si_O_Si_bridges": 43, "oxygens_on_one_Si": 10, "O_O_bonds": 0}, "structure_from_the_learned_potentials": {"cell_angstrom": [10.5, 10.5, 30.0], "elements": "O Si O Si O O O Si O O Si Si O O Si Si O Si O Si O O O O O O Si O O Si Si O Si O O O O O O O O O Si O Si Si Si Si O O O O O O O O Si Si O O O O Si Si O O Si O O O O Si O O Hf O Hf O O O O O O O Hf Hf O Hf O O O O O O O O O O O Hf O Hf O O O Hf Hf O Hf O Hf O O O O Hf O O O O O Hf Hf Hf O Hf O Hf O O O O O Hf Hf O Hf Hf Hf O Hf O Hf O O Nb Dy O O O O O O O O Dy Nb O O O Dy Dy O Nb O O O Nb", "tags": "100110101110011100010110001110011100100000011001011110001000101100111110121121111111111222122111222222212111222122212121222111112221211222211122111111111111111111111111", "positions_angstrom": [[4.597, 3.795, 11.511], [8.084, 5.656, 6.822], [2.458, 1.23, 8.019], [2.3, 1.76, 11.308], [4.028, 6.028, 10.119], [4.621, 7.228, 5.727], [2.405, 2.996, 10.122], [8.967, 0.831, 7.407], [3.685, 8.052, 12.37], [5.668, 8.152, 10.631], [4.267, 5.322, 11.549], [7.81, 8.662, 7.024], [7.625, 8.585, 8.657], [7.877, 2.896, 14.454], [2.374, 7.107, 12.384], [6.587, 9.183, 9.825], [8.011, 5.58, 8.451], [2.859, 3.557, 5.989], [8.404, 7.239, 6.495], [1.529, 8.513, 14.892], [5.014, 1.647, 7.465], [0.286, 9.635, 14.775], [6.3, 0.808, 14.618], [6.356, 9.006, 6.392], [0.539, 3.223, 8.187], [4.599, 8.04, 8.191], [5.157, 2.317, 11.275], [8.33, 6.829, 10.932], [5.444, 6.14, 12.29], [5.016, 5.669, 6.142], [3.93, 6.607, 8.617], [7.411, 9.937, 10.997], [1.238, 7.402, 9.454], [2.889, 5.529, 12.476], [9.648, 1.973, 6.458], [4.716, 5.544, 7.719], [1.25, 0.946, 10.343], [10.43, 6.488, 9.175], [6.643, 5.344, 6.057], [5.637, 10.237, 8.981], [2.336, 6.854, 8.375], [2.965, 3.714, 7.601], [6.07, 1.26, 8.612], [3.902, 1.298, 11.355], [5.317, 7.758, 12.166], [10.417, 3.417, 6.668], [4.815, 8.59, 6.661], [8.605, 9.965, 12.107], [9.85, 0.458, 8.701], [9.927, 9.845, 11.193], [8.725, 8.942, 13.366], [0.35, 4.866, 15.104], [1.565, 7.207, 11.016], [3.967, 4.629, 5.394], [7.546, 1.38, 7.965], [0.984, 8.976, 9.266], [9.138, 9.041, 14.942], [3.644, 0.997, 6.876], [3.87, 9.921, 6.446], [9.304, 4.615, 6.438], [6.233, 2.145, 12.433], [1.226, 3.705, 5.686], [8.861, 6.394, 9.578], [7.216, 1.671, 13.592], [8.76, 9.914, 6.619], [3.258, 1.998, 5.63], [0.249, 10.299, 9.874], [1.499, 0.008, 20.32], [5.942, 2.241, 9.869], [1.882, 0.194, 12.507], [8.462, 0.901, 12.874], [2.073, 2.758, 8.553], [10.458, 2.895, 19.09], [3.254, 9.142, 22.784], [6.727, 1.127, 20.448], [8.522, 7.952, 20.907], [1.502, 8.028, 23.069], [1.574, 0.034, 17.092], [1.529, 7.857, 20.997], [4.83, 2.577, 17.066], [8.76, 5.611, 20.042], [8.495, 2.534, 20.894], [4.996, 2.461, 20.9], [10.365, 7.958, 18.741], [3.342, 1.04, 20.537], [3.103, 6.634, 20.466], [3.094, 1.613, 15.072], [10.253, 0.115, 24.172], [8.501, 4.212, 24.598], [5.0, 4.212, 24.605], [2.059, 2.991, 16.977], [8.504, 1.406, 24.547], [1.504, 9.466, 24.596], [5.069, 10.362, 20.406], [3.516, 4.747, 19.926], [1.582, 2.485, 20.965], [10.252, 9.142, 22.783], [8.501, 9.464, 24.598], [5.002, 6.655, 24.548], [3.254, 5.362, 24.174], [10.249, 1.365, 22.587], [3.254, 0.111, 24.175], [1.499, 6.656, 24.541], [2.743, 9.571, 14.747], [1.498, 1.408, 24.544], [8.52, 9.194, 19.208], [10.259, 1.376, 20.432], [3.305, 10.45, 18.678], [6.752, 0.113, 24.174], [3.255, 3.892, 22.783], [8.501, 2.777, 23.072], [8.487, 0.042, 20.671], [6.748, 3.893, 22.785], [3.254, 1.365, 22.592], [5.003, 9.463, 24.601], [1.714, 3.86, 19.065], [6.747, 6.616, 22.592], [3.267, 5.654, 15.293], [6.75, 9.144, 22.782], [3.107, 7.89, 18.792], [10.252, 6.614, 22.588], [8.501, 8.028, 23.072], [6.751, 5.361, 24.176], [10.315, 6.749, 20.479], [1.18, 5.363, 20.332], [0.042, 6.215, 16.536], [4.555, 5.263, 17.67], [5.027, 9.179, 18.456], [1.505, 4.214, 24.598], [3.254, 6.616, 22.59], [5.006, 1.406, 24.55], [0.343, 2.119, 14.788], [8.504, 6.653, 24.542], [4.985, 3.666, 18.954], [6.873, 6.597, 20.414], [10.253, 3.89, 22.783], [5.002, 8.025, 23.073], [1.504, 2.776, 23.071], [10.253, 5.362, 24.171], [8.263, 9.904, 15.956], [9.426, 3.322, 15.596], [6.638, 2.376, 18.857], [5.001, 2.775, 23.075], [6.751, 1.367, 22.59], [6.015, 8.556, 13.335], [3.427, 6.459, 16.906], [8.408, 3.773, 18.904], [6.779, 7.9, 18.896], [1.677, 5.56, 17.721], [1.617, 7.73, 16.302], [6.937, 10.34, 18.62], [3.228, 2.377, 19.004], [9.161, 4.911, 17.075], [10.119, 10.464, 18.791], [8.703, 2.338, 17.085], [6.953, 1.124, 16.762], [3.278, 1.536, 17.098], [1.446, 7.469, 13.657], [4.968, 7.393, 20.872], [1.958, 2.556, 12.748], [2.209, 3.868, 14.545], [4.96, 9.511, 14.872], [4.958, 10.479, 16.888], [1.384, 9.547, 18.602], [6.397, 4.878, 19.618], [4.641, 7.961, 16.672], [9.481, 7.577, 15.552], [1.594, 0.782, 14.143]]}, "structure_after_r2SCAN": {"cell_angstrom": [10.5, 10.5, 30.0], "elements": "O Si O Si O O O Si O O Si Si O O Si Si O Si O Si O O O O O O Si O O Si Si O Si O O O O O O O O O Si O Si Si Si Si O O O O O O O O Si Si O O O O Si Si O O Si O O O O Si O O Hf O Hf O O O O O O O Hf Hf O Hf O O O O O O O O O O O Hf O Hf O O O Hf Hf O Hf O Hf O O O O Hf O O O O O Hf Hf Hf O Hf O Hf O O O O O Hf Hf O Hf Hf Hf O Hf O Hf O O Nb Dy O O O O O O O O Dy Nb O O O Dy Dy O Nb O O O Nb", "tags": "100110101110011100010110001110011100100000011001011110001000101100111110121121111111111222122111222222212111222122212121222111112221211222211122111111111111111111111111", "positions_angstrom": [[4.563, 3.786, 11.505], [8.084, 5.656, 6.822], [2.458, 1.23, 8.019], [2.326, 1.75, 11.275], [4.058, 6.04, 10.107], [4.621, 7.228, 5.727], [2.442, 3.006, 10.105], [8.967, 0.831, 7.407], [3.838, 8.056, 12.279], [5.795, 8.092, 10.582], [4.316, 5.322, 11.508], [7.81, 8.662, 7.024], [7.625, 8.585, 8.657], [8.094, 3.127, 14.194], [2.484, 7.183, 12.332], [6.627, 9.21, 9.814], [8.011, 5.58, 8.451], [2.859, 3.557, 5.989], [8.404, 7.239, 6.495], [1.796, 8.805, 14.731], [5.014, 1.647, 7.465], [0.511, 9.868, 14.659], [6.828, 0.827, 14.435], [6.356, 9.006, 6.392], [0.539, 3.223, 8.187], [4.599, 8.04, 8.191], [5.166, 2.33, 11.243], [8.365, 6.642, 10.996], [5.53, 6.077, 12.244], [5.016, 5.669, 6.142], [3.93, 6.607, 8.617], [7.436, 9.983, 10.996], [1.24, 7.408, 9.448], [2.945, 5.585, 12.429], [9.648, 1.973, 6.458], [4.716, 5.544, 7.719], [1.258, 0.991, 10.266], [10.43, 6.488, 9.175], [6.643, 5.344, 6.057], [5.637, 10.237, 8.981], [2.336, 6.854, 8.375], [2.965, 3.714, 7.601], [6.07, 1.26, 8.612], [3.943, 1.277, 11.299], [5.463, 7.696, 12.114], [10.417, 3.417, 6.668], [4.815, 8.59, 6.661], [8.686, 10.147, 12.034], [9.85, 0.458, 8.701], [9.974, 9.806, 11.153], [8.764, 9.359, 13.461], [0.697, 5.061, 14.814], [1.605, 7.241, 11.008], [3.967, 4.629, 5.394], [7.546, 1.38, 7.965], [0.984, 8.976, 9.266], [9.428, 9.244, 14.935], [3.644, 0.997, 6.876], [3.87, 9.921, 6.446], [9.304, 4.615, 6.438], [6.219, 2.205, 12.433], [1.226, 3.705, 5.686], [8.882, 6.306, 9.612], [7.462, 1.874, 13.37], [8.76, 9.914, 6.619], [3.258, 1.998, 5.63], [0.279, 10.313, 9.843], [1.8, 0.254, 19.877], [5.975, 2.264, 9.856], [1.854, 0.354, 12.432], [8.652, 1.212, 12.484], [2.073, 2.758, 8.553], [10.881, 3.148, 18.708], [3.687, 9.392, 22.39], [7.111, 1.342, 20.082], [8.932, 8.262, 20.469], [1.935, 8.278, 22.676], [2.0, 0.506, 16.56], [1.98, 8.108, 20.6], [5.326, 2.814, 16.711], [9.184, 5.881, 19.742], [8.92, 2.788, 20.542], [5.403, 2.701, 20.525], [10.73, 8.262, 18.326], [3.682, 1.243, 20.164], [3.526, 6.84, 20.112], [3.506, 1.864, 14.762], [10.686, 0.365, 23.779], [8.934, 4.462, 24.205], [5.433, 4.462, 24.212], [2.573, 3.338, 16.628], [8.937, 1.656, 24.154], [1.938, 9.716, 24.203], [5.398, 10.609, 20.044], [3.93, 4.956, 19.552], [2.012, 2.734, 20.574], [10.685, 9.392, 22.39], [8.934, 9.714, 24.205], [5.435, 6.905, 24.155], [3.687, 5.612, 23.781], [10.682, 1.615, 22.194], [3.687, 0.361, 23.782], [1.932, 6.906, 24.148], [3.016, 9.804, 14.454], [1.931, 1.658, 24.151], [8.868, 9.466, 18.564], [10.654, 1.632, 20.029], [3.587, 10.591, 18.302], [7.186, 0.363, 23.781], [3.688, 4.142, 22.39], [8.934, 3.026, 22.679], [8.938, 0.319, 20.088], [7.181, 4.143, 22.391], [3.687, 1.615, 22.199], [5.436, 9.713, 24.208], [2.139, 4.11, 18.695], [7.18, 6.866, 22.199], [3.515, 6.053, 14.981], [7.183, 9.394, 22.389], [3.746, 7.96, 18.43], [10.685, 6.864, 22.195], [8.934, 8.278, 22.679], [7.184, 5.611, 23.783], [10.722, 7.08, 20.084], [1.579, 5.652, 19.911], [0.472, 6.424, 16.239], [5.006, 5.46, 17.241], [5.379, 9.372, 18.113], [1.938, 4.464, 24.205], [3.686, 6.865, 22.197], [5.439, 1.656, 24.157], [0.565, 2.327, 14.714], [8.937, 6.903, 24.149], [5.425, 3.914, 18.607], [7.315, 6.894, 20.027], [10.686, 4.14, 22.39], [5.435, 8.275, 22.68], [1.937, 3.026, 22.677], [10.686, 5.612, 23.778], [8.716, 9.936, 16.217], [9.674, 3.639, 15.295], [7.07, 2.637, 18.549], [5.434, 3.025, 22.682], [7.184, 1.617, 22.197], [6.216, 8.471, 13.252], [3.882, 6.726, 16.622], [8.822, 4.05, 18.616], [7.183, 8.144, 18.456], [2.111, 5.836, 17.384], [1.943, 8.189, 16.227], [7.186, 10.606, 18.296], [3.661, 2.572, 18.63], [9.562, 5.198, 16.805], [10.53, 10.821, 18.206], [9.022, 2.636, 16.782], [7.257, 1.429, 16.523], [3.738, 1.78, 16.76], [1.617, 7.647, 13.619], [5.413, 7.665, 20.521], [2.108, 2.67, 12.682], [2.586, 4.121, 14.362], [5.22, 9.753, 14.567], [5.25, 10.759, 16.568], [1.662, 9.912, 18.04], [6.813, 5.167, 19.232], [5.063, 8.247, 16.284], [9.804, 7.73, 15.322], [1.842, 1.074, 14.076]]}, "notes_on_the_results": {"known_limit": "Where our DFT code holds a lanthanide's 4f shell in the core, it uses pslibrary's PAW files with an added f projector. That projector was set by agreement with VASP, so a repeat in VASP isn't wholly independent. "}, "run_times": ["melt and quench of 2 cells with the learned potential PET-MAD, 64 runs (168 atoms): 1,987 to 5,715 s each on 4 vCPUs (AMD EPYC, Intel Xeon).", "r²SCAN relaxation in our DFT code, 127 runs (168 atoms): 121 to 622 s each on 16 vCPUs (AMD EPYC, Intel Xeon).", "HSE06 single point in our DFT code, 4 runs (168 atoms): 424 to 1,151 s each on 16 vCPUs (AMD EPYC, Intel Xeon)."]}